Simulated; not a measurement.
{"formula": "AmBrF", "space_group": "P4/nmm", "property": "magnetic ground state among collinear orders", "method": {"name": "r²SCAN", "program": "dft", "known_error": "On compounds of Ce, Yb and the actinides in our tests, it told rightly whether a magnet has a net moment or is an antiferromagnet in 29 of 41, and gave moments to 30 of 43 that have no magnetic order."}, "notes": ["The moments are spins alone, and a site's is that within a sphere whose radius is about 0.4 of its atom's shortest bond.", "The values with spin–orbit coupling rest on a further run, with no atom moved and the spins started along c. All the others leave it out.", "Nearly all the compounds of Am from which the hull is built are copies of like elements' compounds, so a missing competing phase is likelier than usual.", "In our tests against measurement, r²SCAN bound trivalent americium too weakly, by about 0.8 eV for each Am atom, and tetravalent by 0.4. So it can make americium divalent where it really isn't.", "r²SCAN puts the filled 5f levels of americium too high and the empty ones too low, so the real gap may be much wider than r²SCAN's, as it was by 1.5 to 2 eV in our tests of three dioxides.", "With spin–orbit coupling a gap in r²SCAN is usually too narrow, so it needn't be nearer the real one than the gap without."], "caution": "Some of these results are doubtful; see the notes after them.", "structure": {"origin_choice": 2, "cell": {"a": 4.208, "c": 7.337}, "sites": [["Am", "2c", 0.25, 0.25, 0.1964], ["Br", "2c", 0.25, 0.25, 0.6476], ["F", "2a", 0.75, 0.25, 0]], "relaxed_in": "r²SCAN", "starting_structure": "a guess, made by putting other elements into another crystal's structure, with its cell estimated from like compounds, by learned potentials and a fit to DFT's volumes"}, "values": {"magnetic_order": "antiferromagnetic", "kind_of_order_is_decided_in_this_method": true, "net_moment_μB_per_formula_unit": 0.0, "site_moments_μB": {"Am": [6.33, -6.33]}, "with_spin_orbit": {"sizes_of_spin_moments_μB": {"Am": 6.15}}, "without_it_on_the_same_k_points": {"sizes_of_spin_moments_μB": {"Am": 6.33}}, "list_of_orders": [{"order": "the ground state's order (spins opposed in half of the Am–Am pairs at 4.14 Å, all at 4.21 Å, none at 5.95 Å and none at 7.34 Å)", "energy_meV_per_magnetic_atom": -5.7}, {"order": "spins opposed in half of the Am–Am pairs at 4.14 Å, all at 4.21 Å, none at 5.95 Å and all at 7.34 Å", "energy_meV_per_magnetic_atom": -5.0}, {"order": "spins opposed in all of the Am–Am pairs at 4.14 Å, none at 4.21 Å, none at 5.95 Å and all at 7.34 Å", "energy_meV_per_magnetic_atom": -2.6}, {"order": "spins opposed in half of the Am–Am pairs at 4.14 Å, half at 4.21 Å, all at 5.95 Å and none at 7.34 Å", "energy_meV_per_magnetic_atom": -0.9}, {"order": "parallel spins", "energy_meV_per_magnetic_atom": 0}]}, "ground_state": {"method": "r²SCAN", "program": "dft", "energy_above_hull_meV_per_atom": 0}, "notes_on_the_results": {"notes": ["By their coarse meshes of k-points, the list's energies can be several meV off.", "Spins are opposed in half of the Am–Am pairs at 4.14 Å and in all at 4.21 Å. The spins form alternating (110) layers, 3.0 Å apart.", "This is the lowest state found from eight collinear starts. The list's distances and energies, per Am, are from rougher runs with fewer k-points, on the structure relaxed from parallel spins. With the full k-points, and relaxed only where that promised a gain, this state lies 5.6 meV per Am below parallel spins. Relaxing this order promised next to no gain, so its structure is the one to which the parallel start relaxed. The list leaves out further states, from −0.8 up."]}}